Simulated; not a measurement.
{"step": "SiFI2* → SiI2* + F*", "face": "Mo₅Si₃(110)", "about": "Part of a network of reactions for the thermal atomic layer deposition of Mo5Si3 on itself. The slab was cut from the crystal at rev-vdW-DF2's lattice (a = 9.661, c = 4.905 Å), and is 6.8 Å thick, with its lowest 39% of atoms held and Si outermost. In rev-vdW-DF2 it had the lowest surface energy of 18 endings of 3 low-index faces that aren't polar, each in its smallest cell, at chemical potentials midway between those of the film's equilibria with its two neighbouring solids. In rev-vdW-DF2's tests of this slab with Cl, CO and an adatom, a finer k-mesh than the energies' moved an energy of adsorption by up to 0.01 eV (0.7%), a wider cell (where the site was the same) by 0.010 eV (0.5%), and more held layers by 0.11 eV (5.8%), where the percentages are of those energies' mean size.", "method": "Plane-wave PAW DFT in our DFT code. rev-vdW-DF2 made the structures and vibrations, from starts that learned potentials proposed, and r²SCAN+rVV10, optB88-vdW and RPBE are single points on those structures. optB88-vdW is close kin to rev-vdW-DF2, so their agreement shows little, and RPBE has no dispersion, so it binds large fragments too weakly. A star marks what is adsorbed. Each fragment is alone in its cell on a clean face, where a film that grows is crowded and rough. Energies are electronic, with no zero-point energy unless they say so. The slab is Mo30Si24, with its lowest 21 atoms held, in a cell of 1.01 nm² by 22.5 Å, with a dipole correction. Its k-mesh is 2×2 shifted for structures and 3×3 for energies, which are extrapolated from a Gaussian smearing of 0.2 eV. Each energy had a search for lower electronic states. rev-vdW-DF2's also tested for a magnet, and the other methods have spin only where it found one. Wavenumbers are with the slab held still, so by the reduced mass the stretch of a bond to one of its atoms is too low, by up to about half where that atom is much the lighter. Reactants and products are each at their lowest found, and apart, from runs that aren't among those timed here. Atoms count as bonded within 1.22 times the sum of their covalent radii plus 0.1 Å, and hollows of different stacking aren't told apart.", "search": "The learned potential PET-MAD began 18 scans and 40 guesses with the bonds half made, and refined the lowest, which it also tried at 24 other places. Another learned potential climbed from 32 copies of the lowest tops. DFT tried 2 of the lowest paths, and a lower one may exist. Moves between sites and conformers are taken to be faster than the step. One calculator jumped between all these structures, which is the likely cause of any warning on its trajectory's energy.", "known_errors": ["Against 15 barriers of small molecules on Ru, Rh, Ir and NiAl, derived from measurements (three are those of functionals that match molecular beams, one of them RPBE), the mean absolute error was 0.41 eV (46% of the mean size) in rev-vdW-DF2, 0.50 (55%) in r²SCAN+rVV10, 0.35 (39%) in optB88-vdW and 0.16 (18%) in RPBE. On average rev-vdW-DF2 put the 7 from the gas 0.56 eV (77%) too low, the 5 splittings on the surface 0.29 eV (31%) too low and the 3 recombinations 0.28 eV (22%) too high. In rev-vdW-DF2, 29 differences between them of over 0.2 eV (0.87 on average) were 58% off, and 86% had the right sign. So rev-vdW-DF2 missed our pass mark (0.2 eV and 25%, with differences under 50% off and 85% right in sign). RPBE met it. Trends between faces are barely tested. No measured case had a halogen, a precursor or a large ligand, or was on Mo or a silicide.", "A random 162 steps were searched again on PET-MAD alone, about three times as hard and from another seed. In rev-vdW-DF2 its top was over 0.1 eV lower (about 14% of a typical barrier) in 24, and that much higher in 11. Only 10 of the lower ones were converged saddles that lead to the products, and those were at most 0.5 eV lower.", "As a test of the program alone, VASP made r²SCAN+rVV10 single points on the same structures for 1099 steps of smaller fragments without spin. Its barriers differed from our DFT code's by a mean 0.004 eV (0.6% of their mean size), and by at most 0.03."], "outcome": "The top is a saddle that was converged on DFT's forces, with a negative curvature along its mode. DFT relaxations from its two sides gave the structures before and after it. Those could stop at 0.05 eV/Å, so either may be a shelf and no true minimum.", "top_above_the_reactants_eV": {"rev-vdW-DF2": 0.78, "r²SCAN+rVV10": 0.65, "optB88-vdW": 0.71, "RPBE": 0.26, "range": "0.52 eV, 87% of their mean size (0.13 eV without RPBE)"}, "reaction_energy_eV": {"rev-vdW-DF2": 0.03, "r²SCAN+rVV10": -0.14, "optB88-vdW": -0.04, "RPBE": -0.48, "range": "0.51 eV, 296% of their mean size (0.17 eV without RPBE)", "signs": "too near zero to tell"}, "rates": {"about": "By transition-state theory, at kT/h over the highest in free energy of the top and the two sides, with no tunnelling, diffusion or count of equivalent paths. Where two fragments meet, a constant is per site, and is to be multiplied by both coverages. The adsorbate's atoms vibrate harmonically on a rigid slab, with imaginary modes and those under 50 cm⁻¹ raised to that, which understates the entropy of what is loosely bound.", "°C": [200, 300, 400], "forward": {"rev-vdW-DF2_zero_point_change_to_the_top_eV": -0.01, "rev-vdW-DF2_prefactor_over_the_top_at_300_°C_per_s": "2.7e+12", "log10_rate_constant_per_s": {"rev-vdW-DF2": [4.2, 5.7, 6.7], "r²SCAN+rVV10": [5.6, 6.8, 7.6], "optB88-vdW": [4.9, 6.2, 7.2], "RPBE": [9.7, 10.2, 10.5], "range": [5.5, 4.5, 3.8], "range_without_RPBE": [1.4, 1.1, 0.9]}}, "backward": {"rev-vdW-DF2_zero_point_change_to_the_top_eV": -0.02, "rev-vdW-DF2_prefactor_over_the_top_at_300_°C_per_s": "2.4e+12", "log10_rate_constant_per_s": {"rev-vdW-DF2": [4.6, 5.9, 6.9], "r²SCAN+rVV10": [4.1, 5.6, 6.6], "optB88-vdW": [4.5, 5.9, 6.9], "RPBE": [4.7, 6.0, 7.0], "range": [0.6, 0.4, 0.4], "range_without_RPBE": [0.5, 0.3, 0.3]}}}, "in_rev-vdW-DF2": {"apart": {"SiFI2*": "Si to 1 Si; I to 2 Mo (×2)", "F*": "F to 1 Si", "SiI2*": "Si to 2 Mo"}, "along_the_path": {"before": {"eV_against_the_top_on_the_structures_mesh": -0.6, "parting_F1–Si2_Å": 1.62, "bonded": "Si to 1 Mo and 1 Si; I to 1 Mo"}, "top": {"eV_against_the_top_on_the_structures_mesh": 0.0, "parting_F1–Si2_Å": 1.91, "bonded": "F to 1 Si; Si to 1 Mo and 1 Si"}, "after": {"eV_against_the_top_on_the_structures_mesh": -0.82, "parting_F1–Si2_Å": 3.81, "bonded": "F to 1 Si; Si to 2 Mo"}}, "at_the_top": {"bonds_to_the_slab_Å": {"F1–Si(s)": [1.9], "Si2–Mo(s)": [2.46], "Si2–Si(s)": [2.84]}, "own_bonds_Å": {"F1–Si2": 1.91, "Si2–I3": 2.49, "Si2–I4": 2.5}, "bader_charge_e": -0.61, "bader_charges_e": {"F1": -0.9, "Si2": 1.16, "I3": -0.43, "I4": -0.43}, "work_function_eV": {"clean": 4.92, "with_it": 5.11}, "d_band_centre_of_the_bonded_atoms_when_clean_eV": -0.32, "largest_move_of_a_slab_atom_Å": 0.12, "wavenumbers_cm-1": "36i 18 29 57 62 67 119 175 200 340 380 410", "structure_Å": "F1 0.00 0.00 1.84; Si2 -0.56 -1.80 1.54; I3 0.93 -2.93 3.19; I4 -2.74 -1.56 2.73; Si(s) 0.26 0.44 0.01; Mo(s) -0.22 -1.95 -0.89"}}, "run_times": ["a search for a fragment's poses with the learned potential PET-MAD (58 atoms): 395 s on 16 vCPUs (AMD EPYC).", "a search for a step's saddles with the learned potential PET-MAD (58 atoms): 889 s on 16 vCPUs (Intel Xeon).", "rev-vdW-DF2 search for a saddle and its ends in our DFT code, with the learned potential PET-MAD choosing the steps (58 atoms): 367 s on 16 vCPUs (AMD EPYC).", "rev-vdW-DF2 relaxation of a slab in our DFT code (54 atoms): 20 s on 16 vCPUs (AMD EPYC).", "rev-vdW-DF2 single point on a slab in our DFT code, with a search for lower electronic states, 3 runs (54 to 58 atoms): 14 to 306 s each on 16 vCPUs (AMD EPYC, Intel Xeon).", "r²SCAN+rVV10 single point on a slab in our DFT code, with a search for lower electronic states, 2 runs (54 to 58 atoms): 105 to 119 s each on 16 vCPUs (Intel Xeon).", "optB88-vdW single point on a slab in our DFT code, with a search for lower electronic states, 2 runs (54 to 58 atoms): 19 to 44 s each on 16 vCPUs (AMD EPYC, Intel Xeon).", "RPBE single point on a slab in our DFT code, with a search for lower electronic states, 2 runs (54 to 58 atoms): 16 to 44 s each on 16 vCPUs (AMD EPYC, Intel Xeon).", "searches for saddles and their ends with a learned potential, and not DFT (58 atoms): 47 s on one shared H100.", "rev-vdW-DF2 force constants of an adsorbate by finite differences in our DFT code (58 atoms): 389 s on 16 vCPUs (Intel Xeon)."]}